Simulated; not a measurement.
{"formula": "CdGeAs2", "space_group": "I-42d", "property": "the elastic constants, and the bulk, shear and Young's moduli", "method": {"name": "small strains, starting from the crystal as relaxed in optB88-vdW", "program": "VASP 6.6.1", "run_in": "optB88-vdW", "as_run": ["VASP strained the relaxed crystal, in optB88-vdW."], "in_general": "The cell is strained slightly along each independent direction, its atoms are relaxed, and the elastic constants are read from the stresses, in the ground state's own method and magnetic order. The moduli are Hill's means for a dense polycrystal at 0 K. They say how a perfect crystal gives at first, and nothing of when it yields or breaks. Our DFT code, VASP or ABINIT gives the forces and stresses, and our own scripts fit the constants to them. Outside our DFT code they also relax the atoms, and they correct VASP's stress for its cutoff."}, "notes": ["VASP strained the relaxed crystal, in optB88-vdW."], "values": {"bulk_modulus_in_GPa": 54, "shear_modulus_in_GPa": 26, "Young's_modulus_in_GPa": 68}, "structure": {"cell": {"a": 6.038, "c": 11.433}, "sites": [["Cd", "4a", 0, 0, 0], ["Ge", "4b", 0, 0, 0.5], ["As", "8d", 0.2759, 0.25, 0.125]], "relaxed_in": "optB88-vdW", "starting_structure": "a calculated one from the Materials Project"}, "notes_on_the_results": {"notes": ["Elastic constants in GPa (atoms relaxed under strains of about 1%, x along a and y in the plane of a and b): C₁₁ = 79.8, C₁₂ = 41.5, C₁₃ = 43.1, C₃₃ = 70.9, C₄₄ = 36.2, C₆₆ = 34.2.", "A polycrystal, by Hill's mean: bulk modulus 53.9 GPa, shear modulus 26.4 GPa, Young's modulus 68.1 GPa, Poisson's ratio 0.29."]}, "run_times": {"this_calculation": ["The learned potential PET-OMat, finite-difference Hessian to precondition DFT's relaxation, 4 runs (8 atoms): 11 to 12 s each on 4 vCPUs (AMD EPYC), summing to 45 s.", "VASP, optB88-vdW relaxation in a fixed cell for the elastic constants, 4 runs (8 atoms, 11×11×11 k-mesh): from 6.3 min to 32 min (both of those: 2 steps) on 16 vCPUs, summing to 73 min.", "Together these used 20 vCPU-hours."]}}